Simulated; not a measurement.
{"material": "amorphous SiO₂/largely crystalline HfO₂ with an oxide layer of 50% B and 50% Sc", "family": "dipole layers between amorphous silica and largely crystalline hafnia", "design": {"dopant": "B", "codopant": "Sc", "share": 50}, "added_cations_1e14_per_cm2": {"B": 3.63, "Sc": 3.63}, "method": "Learned potentials made this structure. NEP89 quenched the two films, and PET-MAD relaxed them, and then, with every mass set to 25 u, melted the middle of the stack at 5000 K, held it at 3200 K for 4.5 ps, cooled it to 1400 K in 9 ps and then to 100 K, and relaxed it. r²SCAN at 500 eV (PAW, Γ point, dipole correction) then relaxed it for up to 12 steps, towards 0.12 eV/Å. Atoms tagged 0 stayed where the potentials put them, and those tagged 2 moved as one body. The undoped stacks' and crystalline oxides' values were calculated beforehand in the DFT code, with the same PAW files. A threshold shift is the vacuum step of a blank, which is the same stack with a layer of HfO₂, less this stack's.", "check_against_measurements": "This method missed its check: for six elements, differences between mean shifts were 0.32 V off, where 0.25 was allowed and predicting no change gives 0.44. That supports a large change's direction, and not its size. The other quantities are unchecked. No measured shift was compared for B. Measured with Sc alone, in other stacks: −0.05 V for a whole film of its oxide, with fixed charge taken out (Adachi et al., ECS Transactions 11(4), 157, 2007).", "limits": "There is no silicon channel, gate metal or fixed charge, and the layer was put at the interface by hand. The potentials have no explicit long-range electrostatics. PET-MAD's energies favour large dipoles more than r²SCAN's do, so it probably exaggerates differences between layers. The slab's free faces can set its gap. The melt's height is fixed by an assumed volume for each oxide, which the added thickness mostly repeats.", "note": "This is one small glass. Its step scatters from glass to glass by 0.6 to 1.2 V, depending on the layer, so only the mean of many is a prediction. A state's shares are as the DFT code divides it among the atoms, and another division would give other shares.", "zero_of_the_shifts": "The blank only adds HfO₂ to HfO₂, which should shift nothing, yet its vacuum step lies 0.26 ± 0.05 V from that of the stack with no layer, for an unknown cause. So the zero of these shifts is unsure by about that much, and those from the blank were mostly more negative than the measured ones. This layer's mean shift is negative from the blank and positive from the stack with no layer, so the calculation doesn't show which way it moves a threshold.", "threshold_shift_of_all_cells_V": {"mean": -0.208, "standard_error": 0.075, "cells": 126, "mean_from_the_stack_with_no_layer": 0.061}, "r2SCAN": {"vacuum_step_hafnia_less_silica_eV": -2.411, "slab_gap_eV": 3.538, "highest_filled_state_shares": {"O": 0.96, "Si": 0.02, "Hf": 0.01, "B": 0.01, "Sc": 0.01}, "lowest_empty_state_shares": {"O": 0.38, "Si": 0.0, "Hf": 0.62, "B": 0.0, "Sc": 0.0}, "threshold_shift_V": 0.785, "largest_force_left_eV_per_angstrom": 0.106, "dopants": {"B": {"effective_coordination_number": 2.89, "oxygen_bond_angstrom": 1.367, "share_of_its_oxygens_on_Si": 0.08, "share_of_its_oxygens_on_Hf": 0.75}, "Sc": {"effective_coordination_number": 4.56, "oxygen_bond_angstrom": 2.063, "share_of_its_oxygens_on_Si": 0.39, "share_of_its_oxygens_on_Hf": 0.67}}, "Si_O_Si_bridges": 42, "oxygens_on_one_Si": 12, "O_O_bonds": 0}, "structure_from_the_learned_potentials": {"cell_angstrom": [10.5, 10.5, 29.0], "elements": "O Si O O O O O O O O O O O Si Si Si O O Si Si O O O O Si Si O Si Si O Si O Si O O O O Si O Si Si O O O Si O O O O O Si O O O O O O O Si O Si O Si O O Si Si Si Si O O O O Hf O O O Hf O O O Hf O O Hf O O Hf Hf O O Hf O O O O Hf O O O O Hf Hf O Hf O Hf Hf O Hf O O O Hf O O Hf O O Hf O O O Hf Hf O Hf O O O O Hf Hf O O Hf O O O O O Hf O O B O O O O O O O O B O O B B Sc Sc O O Sc Sc", "tags": "10011000111011110011001000001110011011000111110101101001111000011100110012112122211122112221111112212122222121121222112122112111221221122111222111111111111111111111", "positions_angstrom": [[6.52, 8.964, 12.431], [8.002, 7.991, 6.216], [7.133, 3.147, 7.587], [7.973, 6.606, 9.696], [1.274, 5.892, 10.818], [8.863, 3.274, 5.679], [6.727, 7.056, 5.829], [1.797, 2.548, 8.666], [4.071, 9.546, 13.483], [6.66, 5.278, 15.246], [3.036, 7.808, 10.102], [3.029, 1.208, 6.752], [8.823, 10.377, 11.786], [5.186, 9.888, 12.33], [9.695, 6.719, 13.369], [2.037, 3.876, 14.517], [7.755, 9.486, 5.554], [6.931, 1.698, 5.33], [5.035, 4.884, 11.598], [1.987, 0.991, 15.753], [6.109, 5.636, 7.962], [7.339, 0.576, 7.69], [0.266, 3.442, 10.632], [2.779, 5.827, 8.567], [5.842, 5.8, 6.375], [6.678, 1.872, 8.457], [9.803, 2.257, 8.134], [6.895, 0.259, 6.131], [4.297, 8.75, 9.611], [1.632, 4.096, 12.92], [0.652, 4.652, 11.696], [10.271, 7.116, 8.347], [10.006, 3.238, 6.816], [0.852, 9.486, 11.814], [3.634, 5.195, 10.891], [5.298, 10.439, 6.134], [6.152, 5.315, 10.545], [6.436, 2.176, 11.601], [10.113, 4.796, 7.262], [2.876, 5.554, 6.968], [8.895, 7.682, 9.005], [6.892, 1.984, 10.039], [8.706, 6.174, 14.536], [4.507, 9.704, 10.877], [8.059, 9.368, 12.832], [8.416, 3.807, 14.643], [8.03, 8.326, 7.8], [5.093, 5.786, 12.924], [1.516, 6.285, 6.382], [1.532, 1.045, 17.291], [10.125, 9.999, 10.888], [4.183, 9.732, 8.299], [5.286, 3.312, 11.805], [0.881, 2.665, 6.167], [4.234, 6.1, 6.244], [8.87, 7.964, 12.747], [7.198, 10.079, 19.678], [9.503, 8.862, 9.915], [2.677, 6.213, 10.101], [3.01, 3.944, 6.774], [10.464, 6.344, 6.923], [6.355, 4.455, 5.559], [4.367, 0.51, 7.337], [9.893, 5.427, 12.376], [0.15, 0.836, 10.104], [6.406, 6.355, 9.377], [2.219, 2.569, 7.086], [7.271, 3.165, 5.974], [0.358, 2.29, 9.44], [5.542, 7.725, 9.41], [9.401, 7.14, 5.917], [5.075, 1.674, 8.24], [2.616, 8.611, 17.11], [9.097, 10.043, 23.242], [3.102, 7.446, 14.801], [7.279, 2.422, 20.062], [5.597, 8.58, 21.849], [9.104, 3.135, 19.473], [2.097, 0.802, 21.662], [2.098, 3.328, 21.851], [7.348, 0.836, 23.618], [3.835, 9.217, 15.642], [8.883, 6.383, 17.53], [10.363, 7.959, 16.463], [7.346, 7.461, 22.139], [3.846, 6.087, 23.61], [9.207, 1.553, 15.926], [2.003, 1.262, 19.232], [2.098, 10.045, 23.244], [3.848, 8.895, 23.67], [9.095, 0.797, 21.659], [5.337, 0.126, 19.281], [3.855, 7.523, 19.971], [6.061, 6.918, 17.679], [4.053, 1.979, 20.029], [3.705, 3.959, 14.905], [5.522, 3.277, 19.272], [3.848, 0.837, 23.614], [2.098, 8.578, 21.851], [5.339, 9.265, 17.528], [5.598, 6.054, 21.657], [2.022, 4.999, 19.516], [3.847, 2.212, 22.143], [9.097, 3.323, 21.854], [5.598, 4.796, 23.239], [7.344, 3.647, 23.669], [3.846, 7.463, 22.14], [8.015, 1.793, 14.286], [7.346, 8.895, 23.666], [2.133, 8.427, 19.031], [4.223, 4.839, 19.656], [0.349, 3.644, 23.669], [1.639, 2.322, 14.896], [5.598, 10.046, 23.242], [9.099, 8.574, 21.851], [0.345, 6.085, 23.619], [9.168, 10.218, 19.561], [10.276, 4.786, 19.545], [9.101, 6.046, 21.658], [4.818, 2.592, 16.09], [2.092, 6.051, 21.66], [3.848, 3.646, 23.668], [7.33, 7.302, 20.116], [9.152, 6.546, 19.571], [0.347, 7.458, 22.144], [9.084, 1.263, 18.299], [5.536, 6.426, 19.587], [0.413, 7.384, 20.06], [0.348, 8.894, 23.67], [7.347, 6.088, 23.61], [9.101, 8.486, 18.446], [2.097, 4.795, 23.242], [7.346, 2.21, 22.144], [5.472, 7.925, 15.643], [1.967, 6.375, 18.155], [0.348, 2.209, 22.143], [5.597, 3.329, 21.848], [8.615, 3.348, 17.489], [7.09, 4.871, 19.25], [0.211, 2.071, 20.077], [5.6, 0.803, 21.662], [9.098, 4.794, 23.242], [0.345, 0.834, 23.614], [3.673, 0.893, 15.894], [8.97, 2.024, 17.112], [5.467, 1.613, 17.969], [1.814, 10.088, 14.919], [0.628, 7.305, 13.89], [2.148, 3.271, 18.724], [3.356, 10.104, 19.298], [6.249, 2.005, 15.066], [1.38, 4.983, 15.456], [7.764, 2.459, 12.432], [9.442, 7.687, 17.338], [0.757, 9.974, 19.436], [8.023, 10.261, 14.165], [7.952, 5.04, 14.678], [5.723, 8.06, 16.992], [7.307, 5.048, 17.159], [1.85, 8.825, 13.294], [5.7, 0.913, 12.316], [5.498, 4.025, 17.354], [1.473, 6.881, 15.978], [4.783, 6.046, 14.729]]}, "structure_after_r2SCAN": {"cell_angstrom": [10.5, 10.5, 29.0], "elements": "O Si O O O O O O O O O O O Si Si Si O O Si Si O O O O Si Si O Si Si O Si O Si O O O O Si O Si Si O O O Si O O O O O Si O O O O O O O Si O Si O Si O O Si Si Si Si O O O O Hf O O O Hf O O O Hf O O Hf O O Hf Hf O O Hf O O O O Hf O O O O Hf Hf O Hf O Hf Hf O Hf O O O Hf O O Hf O O Hf O O O Hf Hf O Hf O O O O Hf Hf O O Hf O O O O O Hf O O B O O O O O O O O B O O B B Sc Sc O O Sc Sc", "tags": "10011000111011110011001000001110011011000111110101101001111000011100110012112122211122112221111112212122222121121222112122112111221221122111222111111111111111111111", "positions_angstrom": [[6.452, 8.985, 12.407], [8.002, 7.991, 6.216], [7.133, 3.147, 7.587], [7.956, 6.626, 9.712], [1.217, 5.932, 10.796], [8.863, 3.274, 5.679], [6.727, 7.056, 5.829], [1.797, 2.548, 8.666], [3.997, 9.535, 13.453], [6.475, 5.3, 15.2], [2.985, 7.839, 10.087], [3.029, 1.208, 6.752], [8.74, 10.428, 11.708], [5.118, 9.905, 12.316], [9.543, 6.72, 13.26], [1.92, 3.815, 14.429], [7.755, 9.486, 5.554], [6.931, 1.698, 5.33], [4.989, 4.886, 11.558], [1.815, 0.903, 15.642], [6.109, 5.636, 7.962], [7.339, 0.576, 7.69], [0.21, 3.47, 10.572], [2.779, 5.827, 8.567], [5.842, 5.8, 6.375], [6.678, 1.872, 8.457], [9.803, 2.257, 8.134], [6.895, 0.259, 6.131], [4.272, 8.757, 9.605], [1.526, 4.083, 12.849], [0.569, 4.674, 11.629], [10.271, 7.116, 8.347], [10.006, 3.238, 6.816], [0.766, 9.49, 11.794], [3.575, 5.253, 10.914], [5.298, 10.439, 6.134], [6.118, 5.29, 10.514], [6.361, 2.196, 11.583], [10.113, 4.796, 7.262], [2.876, 5.554, 6.968], [8.895, 7.682, 9.005], [6.87, 1.975, 10.047], [8.475, 6.209, 14.363], [4.458, 9.734, 10.859], [7.993, 9.411, 12.759], [8.255, 3.851, 14.746], [8.03, 8.326, 7.8], [5.082, 5.772, 12.891], [1.516, 6.285, 6.382], [1.362, 0.926, 17.183], [10.068, 10.034, 10.852], [4.183, 9.732, 8.299], [5.179, 3.304, 11.75], [0.881, 2.665, 6.167], [4.234, 6.1, 6.244], [8.813, 8.016, 12.633], [6.898, 9.932, 19.59], [9.491, 8.885, 9.882], [2.629, 6.244, 10.085], [3.01, 3.944, 6.774], [10.464, 6.344, 6.923], [6.355, 4.455, 5.559], [4.367, 0.51, 7.337], [9.784, 5.428, 12.285], [0.156, 0.853, 10.099], [6.393, 6.359, 9.374], [2.219, 2.569, 7.086], [7.271, 3.165, 5.974], [0.352, 2.298, 9.419], [5.504, 7.714, 9.437], [9.401, 7.14, 5.917], [5.075, 1.674, 8.24], [2.411, 8.459, 17.002], [8.758, 9.862, 23.162], [2.942, 7.392, 14.677], [6.95, 2.255, 19.986], [5.257, 8.398, 21.768], [8.788, 2.966, 19.415], [1.757, 0.621, 21.582], [1.758, 3.146, 21.77], [7.008, 0.655, 23.537], [3.673, 9.138, 15.563], [8.608, 6.226, 17.43], [10.149, 7.825, 16.46], [7.006, 7.28, 22.058], [3.506, 5.906, 23.529], [9.2, 1.546, 15.843], [1.704, 1.118, 19.141], [1.758, 9.863, 23.163], [3.509, 8.714, 23.589], [8.756, 0.615, 21.579], [5.035, -0.01, 19.19], [3.527, 7.348, 19.893], [5.74, 6.778, 17.608], [3.734, 1.828, 19.942], [3.581, 3.885, 14.784], [5.209, 3.136, 19.179], [3.508, 0.656, 23.533], [1.758, 8.396, 21.771], [5.086, 9.148, 17.472], [5.258, 5.872, 21.576], [1.698, 4.877, 19.436], [3.507, 2.031, 22.062], [8.757, 3.141, 21.773], [5.258, 4.615, 23.158], [7.004, 3.465, 23.588], [3.506, 7.282, 22.06], [7.938, 1.826, 14.26], [7.006, 8.714, 23.585], [1.836, 8.283, 18.896], [3.898, 4.676, 19.56], [0.009, 3.462, 23.588], [1.516, 2.257, 14.804], [5.258, 9.864, 23.162], [8.759, 8.393, 21.77], [0.005, 5.904, 23.538], [8.862, 10.061, 19.446], [9.937, 4.621, 19.487], [8.761, 5.865, 21.577], [4.634, 2.482, 15.978], [1.752, 5.87, 21.579], [3.508, 3.465, 23.588], [6.994, 7.136, 20.041], [8.814, 6.379, 19.484], [0.007, 7.276, 22.063], [8.806, 1.095, 18.177], [5.21, 6.265, 19.49], [0.076, 7.218, 19.978], [0.008, 8.712, 23.59], [7.007, 5.906, 23.529], [8.763, 8.322, 18.361], [1.757, 4.614, 23.161], [7.006, 2.028, 22.063], [5.31, 7.86, 15.57], [1.667, 6.235, 18.061], [0.008, 2.027, 22.062], [5.257, 3.148, 21.768], [8.35, 3.192, 17.439], [6.797, 4.716, 19.164], [-0.126, 1.872, 20.001], [5.26, 0.622, 21.581], [8.758, 4.613, 23.162], [0.005, 0.653, 23.534], [3.5, 0.79, 15.789], [8.798, 1.91, 17.028], [5.157, 1.492, 17.886], [1.647, 9.996, 14.825], [0.468, 7.259, 13.85], [1.784, 3.136, 18.688], [3.064, 9.939, 19.222], [6.183, 1.954, 15.104], [1.272, 4.911, 15.385], [7.663, 2.546, 12.443], [9.175, 7.53, 17.269], [0.455, 9.814, 19.28], [7.976, 10.302, 14.096], [7.765, 5.08, 14.627], [5.481, 7.94, 16.932], [7.077, 4.849, 17.055], [1.748, 8.735, 13.216], [5.647, 0.932, 12.332], [5.225, 3.913, 17.266], [1.277, 6.815, 15.871], [4.609, 5.995, 14.66]]}, "run_times": ["melt and quench of 2 cells with the learned potential PET-MAD, 64 runs (164 atoms): 2,344 to 6,112 s each on 4 vCPUs (AMD EPYC, Intel Xeon).", "r²SCAN relaxation, 128 runs (164 atoms): 100 to 1,274 s each on 16 vCPUs (AMD EPYC, Intel Xeon).", "HSE06 single point, 4 runs (164 atoms): 484 to 896 s each on 16 vCPUs (AMD EPYC, Intel Xeon)."]}